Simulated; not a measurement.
{"formula": "BaSr2", "space_group": "R-3m", "property": "orbital make-up of the electronic states", "method": {"name": "r²SCAN, with Löwdin's projections of the states", "program": "our DFT code", "known_error": "In our tests on 61 crystals, our DFT code and VASP agreed within 0.05 eV on a centre and 1 point on a share nine times in ten, but another choice of orbitals often changes a share by 10 to 60% of itself, and typically moves a centre by 0.1 eV, or by 0.3 for an early metal's d and 0.7 for a metal's p."}, "notes": ["Our DFT code projects the states on free atoms' orbitals, made orthogonal by Löwdin's method, and our own script averages over energy, so counts and shares are approximate."], "caution": "Some of these results are doubtful; see the notes after them.", "structure": {"cell": {"a": 4.372, "c": 32.491}, "sites": [["Ba", "3a", 0, 0, 0], ["Sr", "6c", 0, 0, 0.2206]], "relaxed_in": "r²SCAN", "starting_structure": "a calculated one from the Alexandria database"}, "values": {"filled_shells": null, "shares_at_the_fermi_level_percent": null}, "ground_state": {"method": "r²SCAN", "program": "our DFT code", "energy_above_hull_meV_per_atom": 0, "magnetic_order": "ferromagnetic", "kind_of_order_is_decided_in_this_method": false}, "notes_on_the_results": {"notes": ["A run for this analysis departs from the ground state's: a moment differs by 0.18 μB. So one of the two isn't converged, or they are in different states. For that reason its figures, which follow, don't count as the crystal's values. Filled states per atom, of the shells that this analysis covers, with their centre, and in brackets their mean energies around the 10% and the 90% mark: Ba 5p, 6.0 electrons at −14.63 eV (−14.83 to −14.50). Energies are from the Fermi level, and states are counted down to −17 eV. A shell may have gaps between its marks, and a little weight in a distant band can pull either one far out.", "A run for this analysis departs from the ground state's: a moment differs by 0.18 μB. So one of the two isn't converged, or they are in different states. For that reason its figures, which follow, don't count as the crystal's values. States at the Fermi level, per eV and per atom of each element: Ba 5d 0.841 and Sr 4d 0.529. So the states there are 36% Ba 5d, 45% Sr 4d and 19% in other orbitals. The d shells of Ba and Sr are wide enough to take in part of their neighbours' states, so their shares can be too high. All the states, of both spins, per eV and atom: 0.777 at the Fermi level. Below it they average 0.996 over 0.3 eV and 0.948 over 1.5 eV, and above it 1.195 and 1.634. Within 1.5 eV of the Fermi level, and averaged over about 0.1 eV, that density is highest (2.21) at +1.45 eV. It is lowest (0.63) at the lower end of that range.", "The remaining notes are on the crystal's structure and ground state.", "The magnetic order is undecided, since the lowest states are too close to rank with confidence. DFT often gives a metal weak moments that the real one lacks, so this one's may not be real."]}, "run_times": {"this_property": ["Our DFT code, r²SCAN single point with density of states, 8 runs (3 atoms, 18×18×18 k-mesh for the density of states, spin-polarised): from 89 s (10×10×10 k-mesh) to 7.0 min (14×14×14 k-mesh) on 16 vCPUs (Intel Xeon), summing to 36 min.", "Of these, the runs added for the analysis of the shells (methods run: r²SCAN) used 4.9 vCPU-hours.", "Of these, the runs added for the analysis of the Fermi level (methods run: r²SCAN) used 4.6 vCPU-hours.", "A calculation may also rest on runs that weren't added for it."]}}